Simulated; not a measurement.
{"formula": "LuCl3", "space_group": "C2/m", "property": "orbital make-up of the electronic states", "method": {"name": "r²SCAN+rVV10, with Löwdin's projections of the states", "program": "our DFT code", "known_error": "In our tests on 61 crystals, our DFT code and VASP agreed within 0.05 eV on a centre and 1 point on a share nine times in ten, but another choice of orbitals often changes a share by 10 to 60% of itself, and typically moves a centre by 0.1 eV, or by 0.3 for an early metal's d and 0.7 for a metal's p."}, "notes": ["Our DFT code projects the states on free atoms' orbitals, made orthogonal by Löwdin's method, and our own script averages over energy, so counts and shares are approximate.", "A shell's centre is the mean energy of the middle 80% of its filled states, over all its element's atoms, and its marks are the means around their 10% and 90% points. Its count includes its share of the bonds, so a formally empty shell has one too.", "Energies are from the valence-band top, and states are counted down to −12 eV, or −17 for Lu 5d and Cl 3p. A shell may have gaps between its marks, so its centre is a mean and needn't be a level. Weight in a distant band can pull a mark far out, and the centre too.", "The shares of the highest filled and the lowest empty state are means over any states that are degenerate with them. Those within 0.3 eV can differ, since a flatter band nearby can outweigh that state.", "The rest of the states lies in shells that aren't named, such as most elements' outer s, or in no orbital, as between the atoms. Most metals' empty p shells aren't projected on, so their neighbours' counts and shares take in part of that weight.", "The d shell of Lu is wide enough to take in part of the neighbours' states, so its weight in the filled states can be too high.", "r²SCAN puts Lu's filled 4f levels too high, so their centre is too shallow, and their share of the highest filled states can be too high.", "These states are calculated without spin–orbit coupling, which would split Lu 4f.", "The remaining notes are on the crystal's structure and ground state.", "The gap of a halide in r²SCAN+rVV10 is typically 25 to 35% too narrow, by our tests."], "values": {"filled_shells": {"Lu 5d": {"electrons_per_atom": 1.7, "centre_eV": null, "lower_mark_eV": null, "upper_mark_eV": -1.0}, "Lu 4f": {"electrons_per_atom": 14.0, "centre_eV": -2.61, "lower_mark_eV": -2.7, "upper_mark_eV": -2.4}, "Cl 3p": {"electrons_per_atom": 5.4, "centre_eV": -1.38, "lower_mark_eV": -2.6, "upper_mark_eV": -0.4}}, "shares_within_0.3_eV_of_the_valence_band_top_percent": {"Cl 3p": 95, "Lu 4f": 3, "Lu 5d": 1, "the rest": 1}, "shares_within_0.3_eV_of_the_conduction_band_bottom_percent": {"Lu 5d": 79, "Cl 3p": 12, "the rest": 9}, "shares_of_the_highest_filled_state_percent": {"Cl 3p": 95, "Lu 4f": 4, "the rest": 1}, "shares_of_the_lowest_empty_state_percent": {"Lu 5d": 75, "Cl 3p": 14, "the rest": 12}}, "structure": {"cell": {"a": 6.645, "b": 11.477, "c": 6.317, "beta": 110.34}, "sites": [["Lu", "4g", 0, 0.1664, 0], ["Cl", "4i", 0.2217, 0, 0.2489], ["Cl", "8j", 0.2422, 0.1775, 0.7571]], "relaxed_in": "r²SCAN+rVV10", "starting_structure": "a calculated one from the Alexandria database"}, "ground_state": {"method": "r²SCAN+rVV10", "program": "our DFT code", "energy_above_hull_meV_per_atom": 0, "magnetic_order": "none"}, "notes_on_the_results": {"notes": ["Part of Lu 5d lies far down, among the s bands, which pull its lower mark down to −13.6 eV, and can pull its centre too, which comes out at −3.90 eV, so neither is given as a value."]}, "run_times": {"this_property": ["Our DFT code, r²SCAN+rVV10 single point with density of states (8 atoms, 5×5×5 k-mesh, 10×10×10 k-mesh for the density of states): 49 s on 16 vCPUs (Intel Xeon)."]}}